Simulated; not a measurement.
{"formula": "LaCeO2I2", "space_group": "P4mm", "property": "band gap", "method": {"name": "HSE06, without phonons or spin–orbit coupling", "program": "dft", "known_error": "We have no test on such magnets, and in our tests on 44 magnetic insulators of 3d metals HSE06 missed the measured gap by 0.7 eV on average."}, "notes": ["Spin–orbit coupling, which is left out, splits a partly filled f shell, and may change this gap markedly.", "The remaining notes are on the crystal's structure and ground state.", "r²SCAN leaves the 4f electron of trivalent Ce at the Fermi level, which can make an insulator a metal. A partly filled 4f shell has several states in r²SCAN, and a calculation can end in one that is up to 0.1 eV per atom above the lowest.", "r²SCAN+rVV10 can choose the wrong magnetic order, or give one to a crystal that really has none."], "caution": "The crystal's structure or ground state is in some doubt; see the notes after the results.", "values": {"band_gap_eV": 3.51, "gap_type": "direct", "valence_top_at": "Γ", "conduction_bottom_at": "Γ", "least_direct_gap_eV": 3.51, "band_gap_with_spin_orbit_eV": null}, "structure": {"cell": {"a": 4.131, "c": 9.124}, "sites": [["La", "1a", 0, 0, 0], ["Ce", "1b", 0.5, 0.5, 0.2581], ["O", "2c", 0.5, 0, 0.131], ["I", "1a", 0, 0, 0.461], ["I", "1b", 0.5, 0.5, 0.7951]], "relaxed_in": "r²SCAN+rVV10", "starting_structure": "a calculated one from the Open Quantum Materials Database"}, "ground_state": {"method": "r²SCAN+rVV10", "program": "dft", "energy_above_hull_meV_per_atom": 1, "band_gap_eV": 0.67, "band_gap_with_spin_orbit_eV": 0.65, "magnetic_order": "ferromagnetic", "kind_of_order_is_decided_in_this_method": false}, "notes_on_the_results": {"notes": ["Both edges belong to the majority spin.", "HSE06 with spin–orbit coupling isn't set up here for magnets. The change that the coupling makes in r²SCAN+rVV10 would leave a gap of 3.49 eV, but what it does to this partly filled shell there needn't hold in HSE06.", "The remaining notes are on the crystal's structure and ground state.", "The magnetic order is undecided, since the lowest states are too close to rank with confidence."]}, "run_times": {"this_property": ["HSE06 single point with band energies (6 atoms, 75 k-points, bands at 7 k-points, spin-polarised): 2.5 min on 16 vCPUs (AMD EPYC)."]}}